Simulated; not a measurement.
{"formula": "ZnGeP2", "space_group": "I-42d", "property": "an insulator's quasiparticle gap, as photoemission measures it", "method": {"name": "a repeat of G₀W₀, starting from the crystal as relaxed in r²SCAN", "program": "VASP 6.6.1", "settings": {"start": "r²SCAN"}, "as_run": ["G₀W₀ was repeated only on a coarser k-mesh and with the smaller bases, with no estimate of the repeat's own error. The corrections for finer meshes and for the largest basis are our DFT code's in both results, and are unchecked."], "by_quantity": ["band gap, least direct gap: G₀W₀ from r²SCAN"], "the_first_calculation_in_general": "One step of many-body perturbation theory corrects a starting functional's band edges for screened exchange and correlation. Excitons, phonons and spin–orbit coupling, which usually lower absorption edges, are left out. Started from r²SCAN it averaged 0.1 eV above 24 simple solids' measured gaps, and started from HSE06 0.3, scattering by 0.2. From r²SCAN, shallow filled d levels left gaps too narrow, by 1.4 eV in CuCl and 0.5 in ZnO, probably partly because our basis is incomplete. Our DFT code calculates the quasiparticle levels. Our own scripts extrapolate them in plane waves and k-points, interpolate the corrections onto the crystal's denser bands, and for heavy atoms may estimate spin–orbit coupling from its effect in r²SCAN."}, "caution": "Some of these results are doubtful; see the notes after them.", "structure": {"cell": {"a": 5.447, "c": 10.73}, "sites": [["Zn", "4a", 0, 0, 0], ["Ge", "4b", 0, 0, 0.5], ["P", "8d", 0.2542, 0.25, 0.125]], "relaxed_in": "r²SCAN", "starting_structure": "a measured one from the Crystallography Open Database"}, "values": {"band_gap_by_G₀W₀_from_r²SCAN_in_eV": 2.05, "least_direct_gap_by_G₀W₀_from_r²SCAN_in_eV": 2.15, "excess_of_the_least_direct_gap_over_the_band_gap_by_G₀W₀_from_r²SCAN_in_eV": 0.11}, "notes_on_the_results": {"notes": ["VASP repeated G₀W₀ from r²SCAN on the ground state's structure, with its own PAW files, on 32 k-points. A band edge lies off that mesh, so the two codes are taken to differ there as they do on it. VASP also repeated the runs that extrapolate the basis, up to a cutoff of 165 eV in the screening, on a coarse mesh. The corrections for finer meshes and higher cutoffs are our DFT code's.", "Band gap by G₀W₀: 2.05 eV with VASP's runs in place of those of our DFT code, against 1.99 from our DFT code alone. The least direct gap is 2.15 eV, against 2.10.", "G₀W₀ was repeated only on a coarser k-mesh and with the smaller bases, with no estimate of the repeat's own error. The corrections for finer meshes and for the largest basis are our DFT code's in both results, and are unchecked."]}, "run_times": {"this_calculation": ["VASP, G₀W₀@r²SCAN quasiparticle energies with their ground state, 4 runs (8 atoms): from 2.7 min (4 k-points, 448 bands, 105 eV screening cutoff) to 18 min (32 k-points, 416 bands, 100 eV screening cutoff) on 16 vCPUs (AMD EPYC), summing to 28 min."]}}